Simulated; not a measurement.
{"reaction": "BMe2(OiPr) → BMe2(OH) + propene", "what": "Loss of an alkene from OiPr in isopropoxydimethylborane, in the gas", "ligands": {"Me": "methyl", "OiPr": "isopropoxo", "OH": "hydroxo"}, "about": "Each species is calculated as one uncharged molecule in vacuum, in its lowest form found, whatever its form in a real solid, liquid or vapour. Molecules are chosen to fill series, and some have never been made.", "series": ["Loss of an alkene from OiPr in MMe2(OiPr), in the gas", "Loss of an alkene from X in BMe2X, in the gas", "Loss of an alkene from OiPr in B(OiPr)Z2, in the gas"], "method": {"program": "The DFT code, in Gaussian basis sets, with all electrons and scalar relativity (X2C).", "structures": "Shapes, conformers and spins were searched with the learned potential OrbMol-v2. The lowest few of each spin were then relaxed in PBE0-D3(BJ), which also gave the harmonic vibrations. That used x2c-TZVPPall on C and H, and the energies' basis on other atoms.", "energies": "Single points on those structures, each with a search for lower electronic states, in x2c-TZVPPall (quadruple zeta from K on) with added diffuse functions, and with no counterpoise correction. Open shells are unrestricted, and so is a singlet where that lowers it. Each species has the spin that is lowest in ωB97M-V, which is the main method. ωB97M(2) is a double hybrid.", "CCSD(T)": "On restricted Hartree–Fock orbitals, in x2c-TZVPPall, plus MP2's change on going to x2c-QZVPPall with added diffuse functions. Hf to Hg instead have cc-pwCVTZ-PP and cc-pwCVQZ-PP, with core potentials. The valence is correlated, with any shells just under it, and the rest is frozen. It isn't extrapolated to a complete basis.", "thermal_terms": "An ideal gas at 1 bar, of rigid rotors with PBE0-D3(BJ)'s unscaled harmonic vibrations. The entropy of modes under about 100 cm⁻¹ is damped by Grimme's formula. Only one conformer counts, so entropies and free energies of floppy molecules are rough. All the methods share these terms, and the spin–orbit shift.", "charges_and_bond_orders": "Intrinsic charges and spin populations come from the DFT code's own form of intrinsic atomic orbitals, and bond orders are Wiberg–Mayer indices in similar orbitals.", "spin_orbit_coupling": "Only degenerate radicals' first-order lowering is counted, from their PBE0 orbitals, or for a free atom from the DFT code's built-in PBE atom."}, "check_against_measurements": "This kind of step is unchecked, as the check had no such case. On 16 measured enthalpies of reductive elimination (of H2, CH4, SiH4 or a halogen, mostly from groups 13 and 14), ωB97M-V is off by a mean of 11 kJ/mol (3.7%), and passes the marks that were set beforehand.", "check_of_the_search": "Of 139 random reactions that were searched again, with 2.5 times the effort and other random starts, 0 of 263 species and 2 of 32 saddles came out over 4 kJ/mol lower. The largest fall in a barrier was 41 kJ/mol (13%). The reaction enthalpies moved by a mean of 0.1 kJ/mol (0.04%). That leaves out 1 whose repeat hadn't ended.", "products_less_reactants": {"enthalpy_at_298_K_kJ_per_mol": {"ωB97M-V": 62.9, "PBE0-D3(BJ)": 69.7, "r²SCAN-D4": 65.8, "ωB97M(2)": 64.8, "CCSD(T)": 60.1}, "agreement": "The 5 values agree on its sign. They span 10 kJ/mol, or 15% of ωB97M-V's.", "its_parts_kJ_per_mol": {"ωB97M-V electronic energy": 72.3, "spin–orbit shift": 0.0, "PBE0-D3(BJ) zero-point energy": -12.0, "heating to 298 K": 2.7}, "PBE0-D3(BJ)_entropy_at_298_K_J_per_mol_K": 174, "ωB97M-V_Gibbs_energy_at_1_bar_kJ_per_mol": {"298 K": 11, "500 K": -25, "700 K": -60}, "D3(BJ)_dispersion's_part_of_PBE0's_value_kJ_per_mol": 10.4}, "barrier": {"path": "One step, in the reactant's spin, in which a hydrogen moves from the alkyl group's second carbon to the ligand's donor atom, whose bond to that group breaks. No other mechanism was searched, and one may be faster.", "search": "It's the lowest found in 24 tries with the learned potential OrbMol-v2, refined in PBE0-D3(BJ). Only the potential's own saddle, which lies close by, was followed downhill to both sides.", "check_against_measurements": "This kind of step is unchecked, as the check had no such case. A check on 9 measured activation energies (of β-hydride elimination from alkyls of B, Al and Ga, and of the decay of SiH4, Si2H6 and GeH4) missed its marks, as only 5 gave a saddle in PBE0. With ωB97M-V added for such saddles, 9 of the same cases give one, and ωB97M-V is off by a mean of 10 kJ/mol (6.3%), and most on Si2H6, whose saddle lies under its products. Its changes between like molecules are 83% off, and too few are clear for a verdict.", "from_the_separate_reactants_to_the_saddle_without_tunnelling": {"enthalpy_at_298_K_kJ_per_mol": {"ωB97M-V": 256.8, "PBE0-D3(BJ)": 248.3, "r²SCAN-D4": 230.2, "ωB97M(2)": 259.1, "CCSD(T)": 261.7}, "agreement": "The 5 values agree on its sign. They span 31 kJ/mol, or 12% of ωB97M-V's.", "its_parts_kJ_per_mol": {"ωB97M-V electronic energy": 277.8, "spin–orbit shift": 0.0, "PBE0-D3(BJ) zero-point energy": -22.7, "heating to 298 K": 1.7}, "PBE0-D3(BJ)_entropy_at_298_K_J_per_mol_K": 16, "ωB97M-V_Gibbs_energy_at_1_bar_kJ_per_mol": {"298 K": 252, "500 K": 250, "700 K": 248}, "D3(BJ)_dispersion's_part_of_PBE0's_value_kJ_per_mol": 0.5}, "saddle_in_PBE0-D3(BJ)": {"imaginary_wavenumber_cm⁻¹": 1442, "breaking": [{"bond": "C–H", "length_Å": 1.29, "order": 0.48}, {"bond": "O–C", "length_Å": 2.095, "order": 0.35}], "forming": [{"bond": "O–H", "length_Å": 1.365, "order": 0.31}], "moving_hydrogen's_intrinsic_charge_e": 0.33, "centre's_intrinsic_charge_e": 0.46, "atoms_Å": "B 0.000 0.000 0.000; C 1.004 -0.877 0.859; H 1.822 -0.247 1.227; H 0.518 -1.284 1.750; H 1.443 -1.700 0.294; C -0.864 1.124 0.715; H -1.492 1.699 0.032; H -1.520 0.665 1.462; H -0.228 1.821 1.269; C -0.170 2.061 -2.958; C -0.564 0.655 -3.175; C 0.294 -0.305 -3.729; O -0.114 -0.202 -1.317; H -0.450 2.630 -3.853; H -0.681 2.503 -2.105; H 0.908 2.153 -2.828; H -1.613 0.413 -3.055; H 1.246 0.037 -4.122; H -0.146 -1.165 -4.221; H 0.444 -0.625 -2.488"}}, "rates": {"method": "Transition-state theory for this one path, with no tunnelling or recrossing. It's capped where the step or its reverse would outrun the collisions of hard spheres 5 Å across. It's the forward rate alone, in the high-pressure limit, so a small molecule at a reactor's pressure can be far slower, and a surface far faster. The rates aren't checked against measurements, and an error of 10 kJ/mol changes one 8-fold at 300 °C. The methods share their entropies, whose error can be tenfold too, and isn't in the spread.", "200 °C": {"log10_of_the_rate_per_s": {"ωB97M-V": -14.6, "PBE0-D3(BJ)": -13.7, "r²SCAN-D4": -11.7, "ωB97M(2)": -14.9, "CCSD(T)": -15.1}, "spread_across_methods_in_powers_of_ten": 3.5, "in_ωB97M-V": {"set_by": "the saddle", "ΔH_kJ_per_mol": 258, "log10_of_the_prefactor_of_exp(−ΔH/RT)_per_s": 13.8}}, "300 °C": {"log10_of_the_rate_per_s": {"ωB97M-V": -9.6, "PBE0-D3(BJ)": -8.8, "r²SCAN-D4": -7.2, "ωB97M(2)": -9.8, "CCSD(T)": -10.1}, "spread_across_methods_in_powers_of_ten": 2.9, "in_ωB97M-V": {"set_by": "the saddle", "ΔH_kJ_per_mol": 258, "log10_of_the_prefactor_of_exp(−ΔH/RT)_per_s": 13.9}}, "400 °C": {"log10_of_the_rate_per_s": {"ωB97M-V": -6.1, "PBE0-D3(BJ)": -5.4, "r²SCAN-D4": -4.0, "ωB97M(2)": -6.3, "CCSD(T)": -6.5}, "spread_across_methods_in_powers_of_ten": 2.4, "in_ωB97M-V": {"set_by": "the saddle", "ΔH_kJ_per_mol": 258, "log10_of_the_prefactor_of_exp(−ΔH/RT)_per_s": 13.9}}}, "species": [{"species": "BMe2(OiPr)", "name": "isopropoxydimethylborane", "formula": "C5H13BO", "spin": "singlet", "starts_relaxed": {"by the learned potential": 32, "by DFT, until clearly higher": 1}, "in_PBE0-D3(BJ)": {"bonds_to_the_centre": [{"ligand": "Me", "count": 2, "distances_Å": {"B–C": 1.57}, "bond_order": 1.0, "relaxed_force_constant_N_per_m": 372, "ligand's_intrinsic_charge_e": -0.15}, {"ligand": "OiPr", "count": 1, "distances_Å": {"B–O": 1.358}, "bond_order": 1.22, "relaxed_force_constant_N_per_m": 623, "ligand's_intrinsic_charge_e": -0.16}], "angles_degrees": {"C–B–C": [122], "C–B–O": [116, 122]}, "centre's_charge_e": {"intrinsic": 0.47, "Bader": 2.12}, "dipole_moment_D": 1.38, "highest_filled_level_eV": -7.98, "orbital_gap_eV": 7.76, "zero_point_energy_kJ_per_mol": 463.7, "entropy_at_298_K_J_per_mol_K": 402, "strongest_harmonic_infrared_bands_[cm⁻¹,km/mol]": [[1339, 156], [1375, 210], [1390, 216], [1470, 68], [3133, 81]], "atoms_Å": "B 0.000 0.000 0.000; C 1.135 -0.437 0.993; H 1.101 0.161 1.909; H 0.970 -1.472 1.315; H 2.134 -0.366 0.563; C -1.512 0.070 0.451; H -1.842 1.114 0.507; H -2.191 -0.427 -0.247; H -1.666 -0.365 1.439; C 0.178 1.835 -3.074; C -0.493 0.726 -2.294; C -0.818 -0.472 -3.160; O 0.396 0.324 -1.258; H -0.472 2.187 -3.877; H 0.410 2.678 -2.422; H 1.111 1.476 -3.513; H -1.416 1.111 -1.849; H 0.097 -0.882 -3.592; H -1.489 -0.189 -3.974; H -1.302 -1.256 -2.575"}}, {"species": "BMe2(OH)", "name": "hydroxydimethylborane", "formula": "C2H7BO", "spin": "singlet", "starts_relaxed": {"by the learned potential": 24, "by DFT, until clearly higher": 1}, "in_PBE0-D3(BJ)": {"bonds_to_the_centre": [{"ligand": "Me", "count": 2, "distances_Å": {"B–C": 1.569}, "bond_order": 1.0, "relaxed_force_constant_N_per_m": 374, "ligand's_intrinsic_charge_e": -0.15}, {"ligand": "OH", "count": 1, "distances_Å": {"B–O": 1.365}, "bond_order": 1.22, "relaxed_force_constant_N_per_m": 620, "ligand's_intrinsic_charge_e": -0.19}], "angles_degrees": {"C–B–C": [122], "C–B–O": [117, 121]}, "centre's_charge_e": {"intrinsic": 0.5, "Bader": 2.13}, "dipole_moment_D": 1.38, "highest_filled_level_eV": -8.43, "orbital_gap_eV": 8.13, "zero_point_energy_kJ_per_mol": 242.4, "entropy_at_298_K_J_per_mol_K": 312, "strongest_harmonic_infrared_bands_[cm⁻¹,km/mol]": [[612, 69], [994, 97], [1235, 78], [1356, 221], [1367, 208]], "atoms_Å": "B 0.000 0.000 0.000; C 0.692 -0.928 -1.059; H 0.005 -1.689 -1.439; H 1.509 -1.479 -0.580; H 1.110 -0.375 -1.900; C -0.888 -0.577 1.166; H -1.169 0.155 1.928; H -1.814 -0.988 0.748; H -0.393 -1.415 1.666; O 0.201 1.343 -0.131; H -0.232 1.853 0.555"}}, {"species": "propene", "name": "propene", "formula": "C3H6", "smiles": "C=CC", "spin": "singlet"}], "run_times": ["search over shapes, conformers and spins, with the learned potential OrbMol-v2, 3 runs (9 to 20 atoms): 18 to 55 s each on 4 vCPUs (AMD EPYC).", "PBE0-D3(BJ) relaxations and vibrations, in the DFT code (20 atoms): 66 s on 8 vCPUs (AMD EPYC).", "single points in four functionals, with PBE0's charges and bond orders, in the DFT code, 2 runs (20 atoms): 73 to 86 s each on 8 vCPUs (AMD EPYC).", "PBE0-D3(BJ) relaxations and vibrations, in the DFT code, 2 runs (9 to 11 atoms): 12 to 60 s each on 4 vCPUs (AMD EPYC).", "single points in four functionals, with PBE0's charges and bond orders, in the DFT code, 2 runs (9 to 11 atoms): 27 to 47 s each on 4 vCPUs (AMD EPYC).", "CCSD(T) in a triple-zeta basis, and MP2 in a quadruple-zeta one, in the DFT code, 2 runs (20 atoms): 280 to 299 s each on 16 vCPUs (AMD EPYC).", "CCSD(T) in a triple-zeta basis, and MP2 in a quadruple-zeta one, in the DFT code, 2 runs (9 to 11 atoms): 7 to 28 s each on 8 vCPUs (AMD EPYC).", "search for the saddle point, with the learned potential OrbMol-v2 (20 atoms): 332 s on 4 vCPUs (AMD EPYC).", "PBE0-D3(BJ) saddle search and vibrations, in the DFT code (20 atoms): 82 s on 8 vCPUs (AMD EPYC)."]}